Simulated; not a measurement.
{"formula": "NaMnMoF6", "space_group": "P-31c", "property": "relaxed structure and formation energy", "method": {"name": "r²SCAN+U (U = 1.7 eV on Mn and 2.7 eV on Mo)", "program": "dft", "known_error": "On oxides and halides with a U in our tests, it missed measured formation enthalpies by 0.03 eV per atom and volumes by 1% on average. Its competing phases and elements may have used any of our builds. Put on one zero, their energies agreed within 0.13 meV per atom in nine of ten, but about one magnetic run in fifty ended in another state."}, "notes": ["A learned potential took the relaxation's first steps, and DFT finished it. No distortion of lower symmetry was looked for, except any that an order of spins or orbitals brings, so the crystal may be unstable against one.", "The hull is built from a list of measured and predicted phases of these elements, in the same method. Most of those were relaxed by a learned potential and then loosely by DFT, which in a few left the potential's cell as it was.", "The energies of the metals with a U, and of O₂, F₂ and Cl₂, each have a shift that is fitted to measured formation enthalpies.", "In our tests on fluorides of Cr and Co, the method favoured the metal's higher valence by about 0.2 eV per metal atom, which bears on the energy above the hull.", "The formation energy is relative to bcc Na, Mn's fitted energy, Mo's fitted energy and F₂'s fitted energy.", "Our list of phases has no other structure of this formula, so none was compared.", "The gap in r²SCAN+U may be too narrow, but a U on Mo or W can also open a gap in a crystal that is really a metal.", "r²SCAN+U can choose the wrong magnetic order, or give one to a crystal that really has none."], "caution": "Some of these results are doubtful; see the notes after them.", "values": {"formation_energy_eV_per_atom": -2.892, "energy_above_hull_meV_per_atom": 19, "band_gap_eV": 4.0, "gap_is_direct": false, "least_direct_gap_eV": 4.04, "density_g_per_cm3": 3.84, "volume_Å3_per_atom": 13.84, "magnetic_order": "ferromagnetic", "kind_of_order_is_decided_in_this_method": false, "net_moment_μB_per_formula_unit": 8.0, "dimensions_of_bonding": 3, "is_polar": false, "nearest_neighbours_Å": {"Mo–F": 2.07, "Mn–F": 2.13, "Na–F": 2.33}, "neighbours": {"Na": "6 F at 2.33 Å [NaF₆ octahedron, angles 86 to 94°]", "Mn": "6 F at 2.13 Å [MnF₆ octahedron, angles 78 to 98°]", "Mo": "6 F at 2.07 Å [MoF₆ octahedron, angles 81 to 97°]", "F": "1 Mo at 2.07 Å, 1 Mn at 2.13 Å and 1 Na at 2.33 Å"}, "shortest_distances_of_other_pairs_Å": {"Mn–Mo": 3.24, "Na–Mn": 3.96, "Na–Mo": 3.96}, "lowest_mixture_of_other_formulas": [{"formula": "NaMoF4", "space_group": "P2_1/c", "share_of_atoms": 0.667, "formation_energy_eV_per_atom": -2.89, "structure_is_by_analogy": true}, {"formula": "MnF2", "space_group": "P4_2/mnm", "share_of_atoms": 0.333, "formation_energy_eV_per_atom": -2.953, "structure_is_from": "the Materials Project"}], "energy_above_that_mixture_meV_per_atom": 19}, "structure": {"cell": {"a": 5.604, "c": 9.162}, "sites": [["Na", "2b", 0, 0, 0], ["Mn", "2c", "1/3", "2/3", 0.25], ["Mo", "2d", "2/3", "1/3", 0.25], ["F", "12i", 0.0078, 0.355, 0.6356]], "relaxed_in": "r²SCAN+U (U = 1.7 eV on Mn and 2.7 eV on Mo)", "before_relaxation": {"source": "a calculated one from the Alexandria database", "space_group": "P-31c", "cell": {"a": 5.676, "c": 9.579}, "sites": [["Na", "2b", 0, 0, 0], ["Mn", "2c", "1/3", "2/3", 0.25], ["Mo", "2d", "2/3", "1/3", 0.25], ["F", "12i", 0.0062, 0.3557, 0.6373]]}}, "notes_on_the_results": {"notes": ["Through its 6 F, Na shares corners with 6 Mn and 6 Mo. Through its 6 F, Mn shares edges with 3 Mo, and corners with 6 Na. Through its 6 F, Mo shares edges with 3 Mn, and corners with 6 Na.", "The magnetic order is undecided, since the lowest states are too close to rank with confidence.", "The gap depends on the order: in r²SCAN+U and on the same k-points, another state, with opposed spins and no net moment, has a gap that is 0.29 eV wider.", "Occupations of the d shells' natural orbitals, out of 1 for each spin, with U = 1.7 eV on Mn and 2.7 eV on Mo: Mn, majority 1.00 × 5 and minority 0.07 × 2, 0.02 × 3; Mo, majority 0.99 × 2, 0.98, 0.23 × 2 and minority 0.20 × 2, 0.09 × 2, 0.08.", "The band gap is indirect, from a point near k = (0.64, −0.32, 0.05) to Γ. Both edges of the gap belong to the majority spin. The least direct gap within one spin lies at Γ. Here k is in the reciprocal axes of the conventional cell."]}, "run_times": {"relaxation_and_ground_state": ["The learned potential PET-OMat, first guess at the structure, which DFT may not use (18 atoms): 9 s on 4 vCPUs (AMD EPYC).", "r²SCAN+U single point, 15 runs (spin-polarised): from 13 s (18 atoms, 24 k-points, light settings) to 87 s (36 atoms, 12 k-points, light settings) on 4 vCPUs (Intel Xeon), summing to 7.1 min.", "r²SCAN+U single point, 5 runs (spin-polarised): from 12 s (36 atoms, 12 k-points, light settings) to 36 s (18 atoms, 196 k-points) on 16 vCPUs (Intel Xeon), summing to 2.0 min.", "r²SCAN+U relaxation (18 atoms, 48 k-points, spin-polarised, 7 steps): 13 s on 16 vCPUs (Intel Xeon).", "r²SCAN+U single point with band energies, 2 runs (18 atoms, 196 k-points, spin-polarised): 25 s (bands at 15 k-points) and 35 s (bands at 53 k-points) on 16 vCPUs (Intel Xeon).", "Together these used 80 vCPU-minutes."]}}